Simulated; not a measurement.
{"formula": "Mo3Re2C", "space_group": "P4_132", "property": "orbital make-up of the electronic states", "method": {"name": "r²SCAN, with Löwdin's projections of the states", "program": "our DFT code", "known_error": "In our tests on 61 crystals, our DFT code and VASP agreed within 0.05 eV on a centre and 1 point on a share nine times in ten, but another choice of orbitals often changes a share by 10 to 60% of itself, and typically moves a centre by 0.1 eV, or by 0.3 for an early metal's d and 0.7 for a metal's p."}, "notes": ["Our DFT code projects the states on free atoms' orbitals, made orthogonal by Löwdin's method, and our own script averages over energy, so counts and shares are approximate.", "A shell's centre is the mean energy of the middle 80% of its filled states, over all its element's atoms, and its marks are the means around their 10% and 90% points. Its count includes its share of the bonds, so a formally empty shell has one too.", "Energies are from the Fermi level, and states are counted down to −12 eV, or −17 for Mo 4d and C 2p. A shell may have gaps between its marks, so its centre is a mean and needn't be a level. Weight in a distant band can pull a mark far out, and the centre too.", "Densities of states are of both spins, and are converged to about 5%, except beside narrow peaks and in dips. Those at the Fermi level are averaged over about 0.1 eV, so beside a steep edge they take in its tail.", "The rest of the states lies in shells that aren't named, such as most elements' outer s, or in no orbital, as between the atoms. Most metals' empty p shells aren't projected on, so their neighbours' counts and shares take in part of that weight.", "These states are calculated without spin–orbit coupling, which would split Re 5d."], "values": {"filled_shells": {"Mo 4d": {"electrons_per_atom": 5.1, "centre_eV": -3.14, "lower_mark_eV": -6.3, "upper_mark_eV": -0.6}, "Re 5d": {"electrons_per_atom": 5.8, "centre_eV": -3.15, "lower_mark_eV": -5.2, "upper_mark_eV": -0.8}, "C 2p": {"electrons_per_atom": 3.2, "centre_eV": -4.73, "lower_mark_eV": -6.7, "upper_mark_eV": -1.8}}, "states_at_the_fermi_level_per_eV_per_atom": 0.8, "mean_states_per_eV_per_atom_in_ranges_from_the_fermi_level": {"−1.5 to 0 eV": 0.75, "−0.3 to 0 eV": 0.74, "0 to 0.3 eV": 0.8, "0 to 1.5 eV": 0.7}, "shares_at_the_fermi_level_percent": {"Mo 4d": 59, "Re 5d": 33, "C 2p": 2, "the rest": 6}, "states_at_the_fermi_level_per_eV_per_atom_of_its_element": {"Mo 4d": 0.93, "Re 5d": 0.8, "C 2p": 0.11}}, "structure": {"cell": {"a": 6.901}, "sites": [["Mo", "12d", 0.125, 0.2061, 0.4561], ["Re", "8c", 0.0686, 0.0686, 0.0686], ["C", "4a", 0.375, 0.375, 0.375]], "relaxed_in": "r²SCAN", "starting_structure": "a calculated one from the Materials Project"}, "ground_state": {"method": "r²SCAN", "program": "our DFT code", "energy_above_hull_meV_per_atom": 82, "magnetic_order": "none"}, "notes_on_the_results": {"notes": ["Within 1.5 eV of the Fermi level the density of states, per eV and atom and averaged over about 0.1 eV, is highest (1.11) at +0.70 eV. Within 1.5 eV of the Fermi level it is lowest (0.33) at +1.35 eV."]}, "run_times": {"this_property": ["Our DFT code, r²SCAN single point with density of states (24 atoms, 5×5×5 k-mesh, 10×10×10 k-mesh for the density of states): 57 s on 16 vCPUs (AMD EPYC)."]}}